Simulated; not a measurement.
{"series": "Core levels after adsorption of substituted benzenes on hydroxylated α-Al₂O₃(0001), with 15.3 bridging OH per nm²", "what_changes": "the substituent", "about": "These values are gathered from the members' own records, and the series may have further members that aren't given here. A pair of members is compared in the methods that have both. The methods disagree on it if two put it in opposite orders, each by more than any stated margin, and it's otherwise too close to tell if one is within that margin. Signs are counted likewise. A percentage is null where the mean size is within the margin. Agreement between methods doesn't show that they're right.", "quantities": [{"quantity": "shift of the named atom's line from the free molecule's, in eV", "methods_and_checks": ["Plane-wave PAW DFT in VASP 6.6.1, as the difference of total energies with and without a core hole, corrected on a surface for the hole's periodic images. Each functional takes the same structure, which r²SCAN+rVV10 in our DFT code relaxed, mostly from a learned potential's proposal. Each element's binding energies are tied to one measured line, so the functionals' agreement on their size shows little, and it's their changes between members that test them. The runs have a frozen core, and on our test molecules r²SCAN's 2p shifts of Al, Si, P and S were on average 6 to 7% larger than all-electron PySCF's, by up to 0.6 eV, and some metals' were off by as large a share or more. A small shift whose initial- and final-state parts nearly cancel can be off by a larger one. A member with unlike atoms of an element gives the sort that its note names. Unless the quantity names an element, that atom can be of another element from one member to the next, as the one that binds comes first. Outside metals each face has its own zero, its vacuum level, so a change of binding energy between faces includes that of their potentials, and spectra wouldn't show it as it stands. Members can differ in their site and coverage, and their own records have the known errors."], "members": [{"member": "aniline", "note": "1s of N in aniline (which has no bond to the surface), bonded to 2 H and C; counted from free aniline's N bonded to 2 H and C", "r²SCAN": -0.51, "HSE06": -0.51, "PBEsol": -0.53}, {"member": "PhSH", "note": "2p3/2 of S in PhSH (which has no bond to the surface), bonded to H and C; counted from free PhSH's S bonded to H and C; its sort is unchecked against measurements", "r²SCAN": -1.5, "HSE06": -1.48, "PBEsol": -1.54}, {"member": "benzaldehyde", "note": "1s of O in benzaldehyde (which has no bond to the surface), bonded to C; counted from free benzaldehyde's O bonded to C; its own record has a doubt; its sort is unchecked against measurements. Its energy was slow to settle, probably as electrons drifted into a level that the hole pulls down, so every functional's value may include some or all of that transfer.", "HSE06": -1.01, "PBEsol": -1.17}]}, {"quantity": "C 1s binding energy from the clean face's vacuum level, in eV", "methods_and_checks": ["Plane-wave PAW DFT in VASP 6.6.1, as the difference of total energies with and without a core hole, corrected on a surface for the hole's periodic images. Each functional takes the same structure, which r²SCAN+rVV10 in our DFT code relaxed, mostly from a learned potential's proposal. Each element's binding energies are tied to one measured line, so the functionals' agreement on their size shows little, and it's their changes between members that test them. The runs have a frozen core, and on our test molecules r²SCAN's 2p shifts of Al, Si, P and S were on average 6 to 7% larger than all-electron PySCF's, by up to 0.6 eV, and some metals' were off by as large a share or more. A small shift whose initial- and final-state parts nearly cancel can be off by a larger one. A member with unlike atoms of an element gives the sort that its note names. Unless the quantity names an element, that atom can be of another element from one member to the next, as the one that binds comes first. Outside metals each face has its own zero, its vacuum level, so a change of binding energy between faces includes that of their potentials, and spectra wouldn't show it as it stands. Members can differ in their site and coverage, and their own records have the known errors."], "members": [{"member": "aniline", "note": "1s of C in aniline (which has no bond to the surface), bonded to 2 C and N", "r²SCAN": 290.74, "HSE06": 290.8, "PBEsol": 290.77}, {"member": "PhSH", "note": "1s of C in PhSH (which has no bond to the surface), bonded to 2 C and S; its sort is unchecked against measurements", "r²SCAN": 290.05, "HSE06": 290.11, "PBEsol": 290.11}, {"member": "benzaldehyde", "note": "1s of C in benzaldehyde (which has no bond to the surface), bonded to H, O and C; its own record has a doubt; its sort is unchecked against measurements. Its energy was slow to settle, probably as electrons drifted into a level that the hole pulls down, so every functional's value may include some or all of that transfer. Its values, but for PBEsol's, are from a second start, which stops sooner, with less transfer of electrons, and where a transfer is real the first may be the better.", "HSE06": 292.1, "PBEsol": 291.58}]}]}